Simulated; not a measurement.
{"formula": "Sc3RhPdPtGa3", "space_group": "P-6", "property": "relaxed structure and formation energy", "method": {"name": "r²SCAN", "program": "dft", "known_error": "On alloys and other crystals with few anions or none in our tests, it missed measured formation enthalpies by 0.05 eV per atom and volumes by 1.5% on average. Its competing phases and elements may have used any of our builds. Put on one zero, their energies agreed within 0.13 meV per atom in nine of ten, but about one magnetic run in fifty ended in another state."}, "notes": ["A learned potential took the relaxation's first steps, and DFT finished it. No distortion of lower symmetry was looked for, except any that an order of spins or orbitals brings, so the crystal may be unstable against one.", "The values with spin–orbit coupling rest on a further run, with no atom moved. All the others leave it out.", "The hull is built from a list of measured and predicted phases of these elements, in the same method. Most of those were relaxed by a learned potential and then loosely by DFT, which in a few left the potential's cell as it was.", "In our tests the cohesive energies of 22 transition metals missed by 0.4 eV per atom on average, and a compound carries its elements' errors in proportion.", "The states at the Fermi level are averaged over about 0.1 eV.", "Our list of phases has no other structure of this formula, so none was compared."], "values": {"formation_energy_eV_per_atom": -0.995, "energy_above_hull_meV_per_atom": 10, "cohesive_energy_eV_per_atom": 4.97, "band_gap_eV": 0.0, "states_at_fermi_level_per_eV_per_atom": 0.68, "unenhanced_sommerfeld_coefficient_mJ_per_K2_per_mol_of_atoms": 1.6, "density_g_per_cm3": 8.14, "volume_Å3_per_atom": 16.96, "magnetic_order": "none", "formation_energy_with_spin_orbit_eV_per_atom": -0.992, "band_gap_with_spin_orbit_eV": 0.0, "states_at_fermi_level_with_spin_orbit_per_eV_per_atom": 0.65, "dimensions_of_bonding": 3, "is_polar": false, "nearest_neighbours_Å": {"Rh–Ga": 2.59, "Pd–Ga": 2.66, "Pt–Ga": 2.69, "Sc–Pt": 2.78}, "neighbours": {"Sc": "2 Pt at 2.78 Å, 2 Pd at 2.81 Å, 1 Rh at 2.84 Å, 6 Ga (2 at 2.96 and 4 at 3.02 Å) and 2 Sc at 3.32 Å", "Rh": "6 Ga at 2.59 Å and 3 Sc at 2.84 Å", "Pd": "3 Ga at 2.66 Å, 6 Sc at 2.81 Å and 2 Pd at 3.32 Å", "Pt": "3 Ga at 2.69 Å, 6 Sc at 2.78 Å and 2 Pt at 3.32 Å", "Ga": "2 Rh at 2.59 Å, 1 Pd at 2.66 Å, 1 Pt at 2.69 Å, 6 Sc (2 at 2.96 and 4 at 3.02 Å) and 2 Ga at 3.32 Å"}, "shortest_distances_of_other_pairs_Å": {"Rh–Rh": 3.32}, "lowest_mixture_of_other_formulas": [{"formula": "Sc3PdPt2Ga3", "space_group": "P-62m", "share_of_atoms": 0.5, "formation_energy_eV_per_atom": -1.078, "structure_is_from": "OQMD"}, {"formula": "Sc6Rh5Ga7", "space_group": "P6_3/mcm", "share_of_atoms": 0.25, "formation_energy_eV_per_atom": -0.919, "structure_is_by_analogy": true}, {"formula": "ScPdGa", "space_group": "Pnma", "share_of_atoms": 0.167, "formation_energy_eV_per_atom": -0.892, "structure_is_from": "the Materials Project"}, {"formula": "ScRh2Ga", "space_group": "Fm-3m", "share_of_atoms": 0.056, "formation_energy_eV_per_atom": -1.038, "structure_is_from": "the Materials Project"}, {"formula": "ScRh", "space_group": "Pm-3m", "share_of_atoms": 0.028, "formation_energy_eV_per_atom": -1.075, "structure_is_from": "the Materials Project"}], "energy_above_that_mixture_meV_per_atom": 10}, "structure": {"cell": {"a": 7.286, "c": 3.319}, "sites": [["Sc", "3j", 0.3921, 0.0036, 0], ["Rh", "1a", 0, 0, 0], ["Pd", "1d", "1/3", "2/3", 0.5], ["Pt", "1f", "2/3", "1/3", 0.5], ["Ga", "3k", 0.0025, 0.7278, 0.5]], "relaxed_in": "r²SCAN", "before_relaxation": {"source": "a calculated one from the Open Quantum Materials Database", "space_group": "P-6", "cell": {"a": 7.162, "c": 3.514}, "sites": [["Sc", "3j", 0.4003, 0.0065, 0], ["Rh", "1a", 0, 0, 0], ["Pd", "1d", "1/3", "2/3", 0.5], ["Pt", "1f", "2/3", "1/3", 0.5], ["Ga", "3k", 0.0041, 0.7367, 0.5]]}}, "notes_on_the_results": {"notes": ["The formation energy is relative to hcp Sc (ferromagnetic in r²SCAN, unlike the real metal; the moments lower that metal by about 40 meV per Sc atom), fcc Rh, fcc Pd (ferromagnetic in r²SCAN, unlike the real metal; the moments lower that metal by about 10 meV per Pd atom), fcc Pt and α-Ga.", "No lower state came from starting with parallel spins."]}, "run_times": {"relaxation_and_ground_state": ["The learned potential PET-MAD, first guess at the structure, which DFT may not use (9 atoms): 10 s on 4 vCPUs (Intel Xeon).", "r²SCAN single point, 5 runs (9 atoms): from 9 s (275 k-points, light settings) to 24 s (735 k-points) on 4 vCPUs (AMD EPYC), summing to 85 s.", "r²SCAN relaxation, 2 runs (9 atoms): 9 s (275 k-points, 4 steps) and 18 s (735 k-points, 5 steps) on 16 vCPUs (AMD EPYC).", "r²SCAN single point with band energies (9 atoms, 432 k-points, bands at 181 k-points): 13 s on 16 vCPUs (AMD EPYC).", "r²SCAN single point with density of states (9 atoms, 144 k-points, 1,152-point k-mesh for the density of states): 25 s on 4 vCPUs (AMD EPYC).", "r²SCAN+SOC single point with density of states (9 atoms, 144 k-points, 1,152-point k-mesh for the density of states): 23 s on 16 vCPUs (AMD EPYC).", "Together these used 25 vCPU-minutes."]}}